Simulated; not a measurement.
{"material": "amorphous SiO₂/largely crystalline HfO₂ with an oxide layer of 50% Dy and 50% La, at 3.6×10¹⁴ cations/cm²", "family": "thinner and thicker dipole layers between amorphous silica and largely crystalline hafnia", "design": {"dopant": "La", "codopant": "Dy", "share": 50, "cations": 4}, "added_cations_1e14_per_cm2": {"Dy": 1.81, "La": 1.81}, "method": "Learned potentials made this structure. NEP89 quenched the two films, and PET-MAD relaxed them, and then, with every mass set to 25 u, melted the middle of the stack at 5000 K, held it at 3200 K for 4.5 ps, cooled it to 1400 K in 9 ps and then to 100 K, and relaxed it. r²SCAN in our DFT code at 500 eV (PAW, Γ point, dipole correction) then relaxed it for up to 12 steps, towards 0.12 eV/Å. Atoms tagged 0 stayed where the potentials put them, and those tagged 2 moved as one body. The undoped stacks' and crystalline oxides' values were calculated beforehand in our DFT code, with the same PAW files. A threshold shift is the vacuum step of a blank, which is the same stack with a layer of HfO₂, less this stack's. The learned potential is poor for open 4f shells, so it melted Y in place of Dy, and only the DFT relaxation tells the two apart. There Dy is trivalent, with its 4f electrons held in the core, so their levels are left out of the gap. The blank's layer has as many cations as this one. What HSE06 adds to the blank is taken from a blank with eight. No cell was tested for whether bonds still join the silica to the hafnia.", "check_against_measurements": "At this dose the method failed its check. With La, Al and Y, mean shifts from the blank were 0.165 V off, where predicting no shift gives 0.166, though the three came out in the measured order. From the stack with no layer, which wasn't the check's zero, they were 0.05 V off. The measured values were interpolated or scaled from other doses, and the other elements and quantities are unchecked at this one. Measured with Dy alone, in other stacks: about −0.25 V from a 1 nm cap, of which an unknown share reached the interface (Van Elshocht et al., Journal of Vacuum Science and Technology B 27, 209, 2009). Measured with La alone, in other stacks: −55 mV for each 10¹⁴/cm² (Suarez-Segovia et al., IEEE Electron Device Letters), and −0.35 V from a cap of unknown dose (Sato et al., VLSI Symposium 2008).", "limits": "There is no silicon channel, gate metal or fixed charge, and the layer was put at the interface by hand. The potentials have no explicit long-range electrostatics. PET-MAD's energies favour large dipoles more than r²SCAN's do, so it probably exaggerates differences between layers. The slab's free faces can set its gap. The melt's height is fixed by an assumed volume for each oxide, which the added thickness mostly repeats.", "note": "This is one small glass. Its step scatters from glass to glass by 0.6 to 1.2 V, depending on the layer, so only the mean of many is a prediction. A state's shares are as our DFT code divides it among the atoms, and another division would give other shares.", "caution": "Some of these results are doubtful; see the notes after them.", "zero_of_the_shifts": "The blank only adds HfO₂ to HfO₂, which should shift nothing, yet its vacuum step lies 0.21 ± 0.05 V from that of the stack with no layer, for an unknown cause. So the zero of these shifts is unsure by about that much, and those from the blank were mostly more negative than the measured ones.", "threshold_shift_of_all_cells_V": {"mean": -0.312, "standard_error": 0.072, "cells": 128, "mean_from_the_stack_with_no_layer": -0.099}, "r2SCAN": {"vacuum_step_hafnia_less_silica_eV": -1.496, "slab_gap_eV": 4.202, "highest_filled_state_shares": {"Si": 0.01, "O": 0.93, "Hf": 0.02, "Dy": 0.02, "La": 0.02}, "lowest_empty_state_shares": {"Si": 0.0, "O": 0.39, "Hf": 0.6, "Dy": 0.0, "La": 0.0}, "threshold_shift_V": -0.324, "largest_force_left_eV_per_angstrom": 0.071, "dopants": {"Dy": {"effective_coordination_number": 4.98, "oxygen_bond_angstrom": 2.251, "share_of_its_oxygens_on_Si": 0.78, "share_of_its_oxygens_on_Hf": 0.33}, "La": {"effective_coordination_number": 4.91, "oxygen_bond_angstrom": 2.413, "share_of_its_oxygens_on_Si": 0.42, "share_of_its_oxygens_on_Hf": 0.58}}, "Si_O_Si_bridges": 41, "oxygens_on_one_Si": 14, "O_O_bonds": 0}, "structure_from_the_learned_potentials": {"cell_angstrom": [10.5, 10.5, 28.0], "elements": "Si Si Si O O O O O Si O O O O O O O O O Si O Si O O O Si O O O O O Si O Si O O Si Si O Si Si Si O O O Si O O O Si O O Si O Si Si O O O O O O O O Si O O O Si Si O Si Si Hf O O Hf Hf O Hf O O O O O O Hf O Hf O Hf Hf O O Hf Hf O O O O Hf O O Hf O O O O Hf Hf Hf O Hf O O O O O Hf O O O O O Hf O Hf Hf O Hf O O O Hf O Hf O O O O O Hf O O O O Dy O O O Dy La O La O", "tags": "1010001100100101101101001010101101011000111101100110110100011001010110001221222122211212222212121222111211211122111121211121212211112222212111211111111111", "positions_angstrom": [[4.352, 6.937, 11.218], [5.356, 6.507, 5.972], [5.639, 1.48, 9.316], [4.18, 5.397, 5.811], [1.628, 4.806, 5.74], [1.114, 8.47, 7.906], [5.221, 2.322, 10.668], [7.157, 3.775, 12.105], [8.049, 5.33, 6.184], [6.78, 2.412, 8.637], [2.582, 10.215, 12.095], [6.089, 2.103, 6.12], [2.906, 4.525, 8.035], [5.125, 2.5, 13.326], [0.042, 10.028, 6.108], [0.929, 3.465, 9.414], [8.634, 1.694, 17.064], [6.75, 5.894, 5.379], [2.868, 5.614, 9.256], [8.282, 9.399, 11.592], [1.043, 8.726, 6.314], [5.204, 7.808, 10.077], [2.514, 9.02, 5.755], [9.442, 9.755, 8.44], [0.344, 1.972, 9.563], [4.476, 9.098, 7.658], [2.925, 7.689, 11.697], [7.927, 3.803, 6.692], [1.446, 1.218, 10.486], [8.487, 1.21, 6.889], [0.372, 4.637, 10.354], [7.229, 1.301, 12.137], [0.017, 8.71, 9.064], [0.316, 4.334, 11.923], [3.513, 2.834, 6.098], [1.787, 1.163, 12.054], [9.214, 8.802, 12.822], [0.571, 7.324, 5.654], [4.574, 1.642, 6.472], [4.758, 7.742, 8.492], [6.127, 2.546, 12.014], [1.445, 5.819, 10.022], [6.312, 0.11, 9.961], [5.728, 9.726, 12.472], [0.358, 5.767, 6.093], [2.487, 9.622, 14.639], [0.954, 9.06, 10.318], [5.62, 6.753, 7.555], [9.351, 6.058, 8.618], [3.947, 5.501, 10.506], [9.332, 5.0, 9.839], [4.083, 9.208, 6.078], [5.214, 6.656, 12.561], [3.585, 3.067, 13.637], [9.804, 0.37, 7.312], [9.592, 7.446, 9.4], [4.896, 7.964, 5.353], [0.142, 5.61, 7.713], [4.504, 1.344, 8.076], [9.504, 2.029, 10.437], [2.758, 2.386, 12.428], [0.369, 1.413, 8.016], [4.37, 0.25, 5.654], [9.512, 3.03, 17.334], [9.456, 5.36, 5.357], [8.924, 7.242, 13.115], [3.315, 7.041, 8.659], [1.787, 8.856, 11.674], [6.869, 10.274, 11.506], [8.207, 6.273, 7.504], [3.06, 4.377, 6.412], [7.349, 2.369, 7.101], [9.947, 7.5, 17.293], [9.807, 5.146, 22.591], [6.31, 7.953, 22.646], [8.074, 0.308, 18.398], [1.06, 9.104, 22.215], [9.809, 10.396, 22.592], [8.058, 3.854, 22.22], [6.187, 5.432, 14.932], [1.059, 7.634, 20.825], [1.057, 5.11, 20.633], [2.808, 5.146, 22.586], [3.44, 4.652, 13.726], [1.079, 0.472, 16.599], [2.809, 1.27, 21.116], [0.663, 3.053, 17.08], [8.061, 9.103, 22.22], [6.306, 2.704, 22.647], [6.308, 1.267, 21.122], [1.058, 3.854, 22.214], [8.056, 2.383, 20.833], [6.201, 6.42, 18.947], [2.81, 6.52, 21.116], [4.51, 6.261, 14.483], [4.567, 10.36, 20.634], [0.945, 5.924, 16.969], [2.81, 7.956, 22.642], [4.564, 5.11, 20.635], [4.559, 3.854, 22.217], [1.331, 8.385, 18.005], [7.993, 6.881, 17.105], [0.854, 10.244, 18.522], [8.059, 7.633, 20.83], [8.75, 4.321, 16.723], [0.101, 8.086, 15.488], [8.058, 5.107, 20.636], [2.722, 7.172, 17.135], [0.602, 9.951, 14.818], [4.662, 4.821, 18.548], [4.561, 7.634, 20.828], [9.806, 1.268, 21.119], [4.19, 8.51, 17.846], [2.989, 3.611, 18.084], [2.751, 6.071, 18.945], [4.284, 0.819, 16.742], [8.058, 10.358, 20.637], [7.977, 5.122, 18.422], [6.308, 5.144, 22.594], [9.448, 9.313, 17.984], [9.856, 6.264, 18.983], [6.59, 9.48, 17.66], [1.057, 10.359, 20.632], [2.57, 1.964, 16.896], [9.812, 7.956, 22.643], [4.736, 10.38, 18.408], [4.562, 9.104, 22.217], [1.056, 2.383, 20.825], [1.045, 4.687, 18.529], [9.294, 4.516, 13.934], [6.284, 1.072, 19.04], [9.642, 3.695, 18.875], [6.31, 6.518, 21.12], [4.559, 2.385, 20.827], [9.808, 6.519, 21.118], [6.309, 10.394, 22.595], [2.81, 10.397, 22.585], [2.71, 0.788, 18.818], [2.807, 2.706, 22.64], [5.346, 8.082, 15.273], [6.052, 7.599, 17.107], [0.504, 8.621, 12.729], [9.809, 2.706, 22.644], [4.518, 6.031, 16.914], [9.188, 9.861, 14.019], [9.314, 2.699, 12.47], [3.073, 2.404, 15.03], [2.667, 6.839, 15.17], [0.556, 1.128, 13.136], [7.49, 5.571, 13.323], [0.484, 5.954, 13.98], [6.356, 3.913, 18.372], [4.569, 10.174, 14.383], [9.902, 1.011, 19.105]]}, "structure_after_r2SCAN": {"cell_angstrom": [10.5, 10.5, 28.0], "elements": "Si Si Si O O O O O Si O O O O O O O O O Si O Si O O O Si O O O O O Si O Si O O Si Si O Si Si Si O O O Si O O O Si O O Si O Si Si O O O O O O O O Si O O O Si Si O Si Si Hf O O Hf Hf O Hf O O O O O O Hf O Hf O Hf Hf O O Hf Hf O O O O Hf O O Hf O O O O Hf Hf Hf O Hf O O O O O Hf O O O O O Hf O Hf Hf O Hf O O O Hf O Hf O O O O O Hf O O O O Dy O O O Dy La O La O", "tags": "1010001100100101101101001010101101011000111101100110110100011001010110001221222122211212222212121222111211211122111121211121212211112222212111211111111111", "positions_angstrom": [[4.352, 6.898, 11.18], [5.356, 6.507, 5.972], [5.631, 1.459, 9.279], [4.18, 5.397, 5.811], [1.628, 4.806, 5.74], [1.114, 8.47, 7.906], [5.153, 2.238, 10.639], [6.96, 3.653, 12.199], [8.049, 5.33, 6.184], [6.78, 2.412, 8.637], [2.471, 10.142, 12.104], [6.089, 2.103, 6.12], [2.906, 4.525, 8.035], [4.981, 2.173, 13.288], [0.042, 10.028, 6.108], [0.955, 3.422, 9.434], [8.285, 1.341, 16.728], [6.75, 5.894, 5.379], [2.857, 5.609, 9.247], [8.204, 9.284, 11.342], [1.043, 8.726, 6.314], [5.211, 7.783, 10.07], [2.514, 9.02, 5.755], [9.442, 9.755, 8.44], [0.283, 1.965, 9.543], [4.476, 9.098, 7.658], [2.927, 7.639, 11.712], [7.927, 3.803, 6.692], [1.293, 1.092, 10.45], [8.487, 1.21, 6.889], [0.364, 4.594, 10.346], [7.165, 1.175, 12.051], [0.017, 8.71, 9.064], [0.263, 4.237, 11.901], [3.513, 2.834, 6.098], [1.625, 1.062, 12.008], [9.045, 8.633, 12.593], [0.571, 7.324, 5.654], [4.574, 1.642, 6.472], [4.758, 7.742, 8.492], [6.018, 2.372, 12.012], [1.439, 5.787, 10.039], [6.273, 0.055, 9.846], [5.667, 9.586, 12.326], [0.358, 5.767, 6.093], [2.2, 9.368, 14.528], [0.991, 9.011, 10.287], [5.62, 6.753, 7.555], [9.351, 6.058, 8.618], [3.947, 5.468, 10.473], [9.337, 4.984, 9.823], [4.083, 9.208, 6.078], [5.186, 6.552, 12.518], [3.479, 2.856, 13.542], [9.804, 0.37, 7.312], [9.596, 7.441, 9.404], [4.896, 7.964, 5.353], [0.142, 5.61, 7.713], [4.504, 1.344, 8.076], [9.414, 2.075, 10.359], [2.609, 2.292, 12.312], [0.369, 1.413, 8.016], [4.37, 0.25, 5.654], [9.124, 2.7, 17.034], [9.456, 5.36, 5.357], [8.725, 7.077, 12.836], [3.315, 7.041, 8.659], [1.73, 8.75, 11.67], [6.799, 10.163, 11.374], [8.207, 6.273, 7.504], [3.06, 4.377, 6.412], [7.349, 2.369, 7.101], [9.621, 7.223, 17.077], [9.407, 4.799, 22.299], [5.91, 7.606, 22.354], [7.685, -0.015, 18.09], [0.661, 8.757, 21.923], [9.409, 10.049, 22.3], [7.658, 3.506, 21.928], [6.08, 5.808, 15.078], [0.659, 7.287, 20.532], [0.657, 4.763, 20.341], [2.408, 4.799, 22.294], [3.553, 4.435, 13.574], [0.722, 0.248, 16.394], [2.409, 0.923, 20.824], [0.273, 2.792, 16.773], [7.661, 8.756, 21.927], [5.906, 2.356, 22.355], [5.908, 0.92, 20.83], [0.658, 3.507, 21.922], [7.656, 2.035, 20.541], [5.795, 6.093, 18.638], [2.41, 6.173, 20.824], [4.246, 6.166, 14.341], [4.167, 10.012, 20.342], [0.596, 5.653, 16.651], [2.41, 7.609, 22.35], [4.164, 4.763, 20.343], [4.159, 3.507, 21.925], [0.985, 8.11, 17.788], [7.709, 6.606, 16.964], [0.464, 9.962, 18.27], [7.66, 7.286, 20.538], [8.275, 3.946, 16.434], [-0.226, 7.871, 15.292], [7.658, 4.76, 20.344], [2.37, 6.935, 16.89], [0.336, 9.742, 14.644], [4.262, 4.529, 18.257], [4.162, 7.287, 20.536], [9.407, 0.921, 20.827], [3.852, 8.143, 17.652], [2.586, 3.31, 17.872], [2.354, 5.782, 18.654], [3.909, 0.505, 16.514], [7.658, 10.011, 20.345], [7.586, 4.787, 18.13], [5.908, 4.797, 22.301], [9.097, 9.014, 17.767], [9.534, 5.912, 18.704], [6.245, 9.144, 17.365], [0.657, 10.012, 20.34], [2.227, 1.678, 16.696], [9.412, 7.608, 22.35], [4.385, 10.013, 18.134], [4.163, 8.757, 21.925], [0.657, 2.036, 20.533], [0.64, 4.402, 18.224], [9.082, 4.41, 13.84], [5.907, 0.739, 18.753], [9.236, 3.376, 18.569], [5.91, 6.17, 20.828], [4.16, 2.038, 20.535], [9.408, 6.172, 20.826], [5.909, 10.047, 22.303], [2.41, 10.05, 22.293], [2.336, 0.492, 18.573], [2.407, 2.359, 22.348], [4.818, 8.027, 15.117], [5.752, 7.226, 16.774], [0.356, 8.462, 12.6], [9.409, 2.358, 22.352], [4.089, 5.709, 16.594], [8.945, 9.668, 13.8], [9.161, 2.647, 12.419], [2.839, 2.246, 14.891], [2.358, 6.617, 14.881], [0.382, 1.017, 13.065], [7.3, 5.498, 13.34], [0.303, 5.84, 13.832], [5.937, 3.605, 18.065], [4.304, 10.048, 14.16], [9.5, 0.728, 18.818]]}, "notes_on_the_results": {"known_limit": "Where our DFT code holds a lanthanide's 4f shell in the core, it uses pslibrary's PAW files with an added f projector. That projector was set by agreement with VASP, so a repeat in VASP isn't wholly independent. "}, "run_times": ["melt and quench of 2 cells with the learned potential PET-MAD, 64 runs (154 atoms): 1,974 to 5,751 s each on 4 vCPUs (AMD EPYC, Intel Xeon).", "r²SCAN relaxation in our DFT code, 128 runs (154 atoms): 101 to 719 s each on 16 vCPUs (AMD EPYC, Intel Xeon).", "HSE06 single point in our DFT code, 4 runs (154 atoms): 476 to 935 s each on 16 vCPUs (AMD EPYC, Intel Xeon)."]}